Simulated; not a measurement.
{"formula": "SrZnO2", "space_group": "Pnma", "property": "point defect", "of": {"defect": "interstitial H"}, "method": {"name": "DD-RSH-CAM supercell at one k-point, with the atoms relaxed from where r²SCAN left them after a search in PBEsol, and corrected for its size, with r²SCAN's changes of energy in a larger supercell of 192 atoms", "program": "VASP 6.6.1, with our DFT code for the band gap and the permittivities, and pydefect 0.10.1 for the correction", "known_error": "Hydrogen's levels were 0.13 eV from measured ones on average in eight semiconductors, though in wide gaps it came out deep where a shallow state is also seen; those tests had no larger supercell and no relaxation in the hybrid."}, "notes": ["Charges from +1 to −1 were calculated, in a supercell of 96 atoms whose images lie 11.6 Å apart. There, at one mean-value k-point, away from Γ, VASP relaxed 22 defect structures with PBEsol, and then, with r²SCAN, the best at each charge that the defect held. A relaxation stops, often at its first step in the second functional, once it is predicted to gain under 4 meV more in the first or 8 meV in the second, and that gain is counted. One that runs out of steps may have up to 50 meV left. The size correction (after Kumagai and Oba) uses a static permittivity of 12.0 to 15.2 by axis.", "Only its likeliest places were calculated, so a lower one may have been missed. Only the nearest neighbours are listed, so longer bonds may be left out.", "In our tests on nine oxides of Zn, Cd or main-group metals, DD-RSH-CAM's gap was always wider than the measured one, by 0.7 eV on average. So this gap may be too wide, and levels may lie nearer one edge or both than is given.", "The remaining notes are on the crystal's structure and ground state.", "The gap in r²SCAN is typically 20 to 30% too narrow, by our tests."], "caution": "The crystal's structure or ground state is in some doubt; see the notes after the results.", "structure": {"cell": {"a": 5.818, "b": 3.337, "c": 11.331}, "sites": [["Sr", "4c", 0.1924, 0.25, 0.131], ["Zn", "4c", 0.2934, 0.25, 0.8688], ["O", "4c", 0.0489, 0.25, 0.7418], ["O", "4c", 0.2619, 0.25, 0.4585]], "relaxed_in": "r²SCAN", "starting_structure": "a measured one from the Crystallography Open Database"}, "values": {"host_band_gap_eV": 5.32, "stable_charges": [1, -1], "transition_levels": [{"charges": "+1/-1", "above_valence_band_eV": 4.59, "below_conduction_band_eV": 0.73}]}, "ground_state": {"method": "r²SCAN", "program": "our DFT code", "energy_above_hull_meV_per_atom": 0, "magnetic_order": "none"}, "notes_on_the_results": {"notes": ["VASP then relaxed the perfect cell and four of the defect's structures in DD-RSH-CAM, on the same lattice. The perfect cell's atoms moved by up to 0.03 Å, which gained 0.05 eV, and the defect's structures were given the same moves beforehand. The valence-band top is the perfect cell's highest level, moved by r²SCAN's step from its k-point to the true top, and the gap of 5.3 eV is DD-RSH-CAM's by our DFT code. DD-RSH-CAM's share of exact exchange falls from 100% at short range to 26% at long range, which is the inverse of the crystal's electronic permittivity, and is half way between at 0.3 Å.", "With r²SCAN, VASP also relaxed the states that are stable or nearly so in a larger supercell, of 192 atoms whose images lie 15.1 Å apart, and corrected them likewise. That changed their energies by −0.01 eV at +1, −0.02 eV at 0 and 0.00 eV at −1. DD-RSH-CAM wasn't run in that cell, and its energies at those charges are given the same changes.", "As the Fermi level rises through the gap, the defect's charge goes from +1 to −1. (+1/−1) lies 4.59 eV above the valence-band top and 0.73 eV below the conduction-band bottom. It takes more than one electron at once (negative U), and there the charge 0 lies 0.58 eV higher.", "Counting from the valence-band top, the study from r²SCAN's energies, in HSE06's gap of 3.8 eV, has (+1/−1) at 3.34 eV. That puts (+1/−1) 0.50 eV below HSE06's conduction-band bottom.", "At a charge of +1, it has 1 O at 0.97 Å. At a charge of −1, it has 2 Zn at 1.74 to 2.17 Å and 2 Sr at 2.47 to 2.55 Å.", "The defect's own relaxation in DD-RSH-CAM gained 0.03 eV at +1, 0.08 eV at 0 and 0.05 eV at −1.", "From H₂ gas at 1000 K and 1 bar, whatever else that would form, H⁺ costs −2.74 eV with the Fermi level at the valence-band top.", "The remaining notes are on the crystal's structure and ground state.", "Learned potentials relaxed some other structures of this formula and put them higher, and DFT didn't calculate them, so one may still be lower."]}, "run_times": {"this_property": ["Our DFT code, r²SCAN DFPT permittivity and Born charges with their ground state (16 atoms, 64 k-points, further k-points of its own for the field's response): 50 s on 4 vCPUs (Intel Xeon Platinum 8488C).", "Our DFT code, RPA@r²SCAN dielectric matrix at one q-point with its ground state (16 atoms, 4 k-points, 918 empty bands, 150 eV screening cutoff): 22 s on 16 vCPUs (AMD EPYC).", "Our DFT code, DD-RSH-CAM single point (16 atoms, 40 k-points): 1.7 min on 16 vCPUs (Intel Xeon).", "Our DFT code, DD-RSH-CAM's screened stand-in single point with band energies (16 atoms, 40 k-points, bands at 3 k-points): 51 s on 16 vCPUs (AMD EPYC).", "Our DFT code, r²SCAN single point (16 atoms, 40 k-points): 11 s on 4 vCPUs (Intel Xeon 6975P-C).", "Our DFT code, HSE06 single point with band energies (16 atoms, 40 k-points, bands at 3 k-points): 47 s on 16 vCPUs (AMD EPYC 9R45).", "Our DFT code, r²SCAN single point with band energies (16 atoms, 135 k-points, bands at 4 k-points): 17 s on 4 vCPUs (Intel Xeon 6975P-C).", "Our DFT code, r²SCAN DFPT Γ-point phonons, permittivity and Born charges with their ground state (16 atoms, 64 k-points, further k-points of its own for the field's response): 5 s on one H100 GPU.", "pydefect, finite-size charge corrections, 34 runs: 2 to 3 s each on 4 vCPUs, summing to 76 s.", "Its runs, timed or not, include those on the perfect crystal, and the semilocal search for the defect's structures."]}}